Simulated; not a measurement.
{"formula": "CaGaAl2", "space_group": "Pnma", "property": "plasma frequency and Fermi velocity", "method": {"name": "r²SCAN", "program": "The DFT code and BoltzTraP2 26.3.1", "known_error": "In our tests on 28 metals, its plasma frequencies missed the measured ones by 13% in the median and were mostly too high, most of all in the magnets Fe and FeSn, at 1.7 and 2.6 times the measured."}, "notes": ["BoltzTraP2 interpolated the bands from 728 irreducible k-points. The sums over the Fermi surface are at 300 K, without spin–orbit coupling. The plasma frequency is Drude's, unscreened. All electrons are taken to have one mean free path λ, which isn't calculated. Correlations that make electrons heavier are left out."], "values": {"plasma_frequency_eV": 3.19, "rms_fermi_velocity_1e5_m_per_s": 5.37, "resistivity_times_mean_free_path_1e-16_ohm_m2": 28.3, "lowest_plasma_frequency_eV": 1.79, "highest_plasma_frequency_eV": 4.73, "resistivity_times_mean_free_path_along_best_axis_1e-16_ohm_m2": 14.0, "resistivity_times_mean_free_path_along_worst_axis_1e-16_ohm_m2": 74.2}, "structure": {"cell": {"a": 7.442, "b": 4.147, "c": 11.286}, "sites": [["Ca", "4c", 0.1327, 0.25, 0.1364], ["Ga", "4c", 0.1833, 0.25, 0.8545], ["Al", "4c", 0.0283, 0.25, 0.6577], ["Al", "4c", 0.1597, 0.25, 0.4401]], "relaxed_in": "r²SCAN", "starting_structure": "a calculated one from the Alexandria database"}, "ground_state": {"method": "r²SCAN", "program": "dft", "energy_above_hull_meV_per_atom": 21, "magnetic_order": "none"}, "notes_on_the_results": {"notes": ["The plasma frequency is 4.73 eV along b, 2.21 along c and 1.79 along a, with a root mean square of 3.19. On their own k-mesh, these sums have 0.29 states per eV and atom at the Fermi level.", "The resistivity times λ is 14.0 × 10⁻¹⁶ Ω m² along b, 48.1 along c and 74.2 along a, with a harmonic mean of 28.3."]}, "run_times": {"this_property": ["r²SCAN single point with band energies, 7 runs (16 atoms, 144 k-points): from 10 s (bands at 50 k-points) to 34 s (bands at 728 k-points) on 16 vCPUs (AMD EPYC), summing to 2.4 min.", "BoltzTraP2, band interpolation and Boltzmann transport, 4 runs (16 atoms): from 4 s (6 bands, 50 irreducible k-points) to 9 s (7 bands, 728 irreducible k-points) on 4 vCPUs (AMD EPYC), summing to 23 s.", "Together these used 40 vCPU-minutes."]}}